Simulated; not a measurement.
{"film": "amorphous InGaZnO₄ of low density (5.53 g/cm³)", "defect": "one H in an oxygen vacancy", "method": "Plane-wave PAW DFT in VASP 6.6.1, with the potentials In_d, Ga_d_GW, Zn, O and H, at 450 eV, in a periodic amorphous cell of about 72 metal atoms, made self-consistent at the one k-point (¼, ¼, ¼). Each run begins with a rough one in PBEsol, which in a charged cell gives a BRMIX warning, as it starts from neutral atoms. Every run is a single point at a structure that r²SCAN relaxed in our DFT code, in a cell that a learned potential had quenched. A defect's structure is a minimum from a search about one site. It needn't be the lowest there, nor its charge the stable one. The cell has one defect for about 100 O, and a uniform background cancels any charge. Its O are matched to the perfect film's by the least movement, which also names any vacant site, and a distance from the defect is from the nearest of that site and its H. r²SCAN and LAK are meta-GGAs, and HSE06 is a screened hybrid. A quadrupole coupling, as NMR sees it, is C_Q = eQV_zz/h, where V_zz is the largest principal value in size of the electric field gradient at the nucleus, with the atoms at rest and no spin. η is that tensor's asymmetry, from 0 to 1, and near 1 the sign of C_Q means little. Q is 2.85783 for ²H, −25.58 for ¹⁷O, 772 for ¹¹⁵In, 107 for ⁷¹Ga and 122 for ⁶⁷Zn, in mb (Pyykkö, Mol. Phys. 116, 1328, 2018), the last good to 8%. The cores are frozen, so their polarisation is left out. The atoms described are any H, any hydroxyl's O, the nearest metal to any H on metal and, where electrons are trapped, the nearby metal or pair of metals whose spheres gain most s electrons in r²SCAN. Beside an H, those must also match the metals that hold the electrons in our DFT code. If that leaves no O or no metal, the most changed one is added, which is that within 4 Å whose 1s level the defect moves most, up or down. In, Ga and Zn count as bonded to O within 2.65, 2.35 and 2.5 Å, and to H within 2.45, 2.2 and 2.25, and H to O within 1.3.", "film's_making": "The film is modelled by 8 cubic, periodic and stoichiometric cells of 168 atoms, with no surface and no hydrogen of their own. A learned potential cooled each from a melt, at 10 K/ps from 1,900 to 700 K, in a swollen box that it then released, which left it less dense, with wider voids. r²SCAN relaxed the cells to zero pressure, though a cube keeps a shear stress of about 1 GPa, and aged them: it put a vacancy (neutral, and +2) or a proton at each O, or a hydride beside each metal atom, relaxed, undid that and relaxed again, and kept any form that was over 0.04 eV lower with no O–O or metal–metal bond. A wider search can still find lower ones. A sputtered or ALD film isn't made so, and its structure may differ.", "known_errors": "Against PySCF's r²SCAN with all electrons in 11 small molecules, the gradients at In, Ga and Zn were on average 10 to 12% too small with the usual potentials, and 2 to 4% with semicore ones, which free the next s and p shells. With either they were about 4% too small at O, and 3% too large at H. In four cells of amorphous InGaZnO₄, semicore potentials raised In's by 10%, Ga's by 9% and Zn's by 4%. No value here is corrected for that. In five defects' cells with the usual potentials, a cutoff of 600 eV or four k-points moved an element's in r²SCAN by under 1% on average. No larger cell was tried, and no second code has repeated a film.", "lab_check": "Against seven measured couplings of Zn, Ga and O in crystalline oxides and hydroxides, r²SCAN's median miss was 20%, which misses our bar of 15%, LAK's 20% and HSE06's 18%. r²SCAN's were 20 to 26% too small at three Ga, 43% at the one Zn, and up to 17% too large at three O. With semicore potentials, which we tried afterwards, its median miss was 18%. We found none at In or H, or in a film.", "series": "Quadrupole couplings: single H atoms in oxygen vacancies in amorphous InGaZnO₄ of low density (5.53 g/cm³)", "cell": {"name": "cell 1, site 110", "atoms_with_no_defect": "In24 Ga24 Zn24 O96", "side_Å": 13.11, "film's_density_g/cm³": 5.53}, "charge": "+1", "hydrogen_is": "H on metal", "metals_about_the_vacant_site_in_the_perfect_film": "GaZn2", "atoms_within_4_Å_of_the_defect_or_described_below,_by_their_numbers_in_this_cell,_xyz_in_Å": "the vacant site: -0.05 -0.41 0.05; H 167: 0.00 0.00 0.00; Ga 46: 0.04 -0.23 -1.61; Zn 70: 1.15 -0.13 1.37; O 159: 0.40 -2.23 1.28; Zn 53: -1.58 -2.10 0.93; O 143: -2.48 -0.75 -0.17; O 132: 1.73 0.50 -1.87; O 97: -0.09 -1.93 -2.37; O 129: -1.12 0.84 -2.53; O 107: 0.71 1.75 2.22; Zn 56: 2.70 1.38 -0.45; O 88: 3.06 -0.13 0.82; Zn 48: -3.08 0.39 1.25; O 90: -1.72 -1.49 2.86; Zn 49: -2.87 0.89 -1.68; Ga 33: 0.04 -1.95 3.13; O 112: 1.31 -0.66 3.25; O 89: -2.94 1.99 -0.11; O 155: -2.03 -3.40 -0.42; Zn 52: -0.33 -3.72 -1.46; O 75: 1.92 3.16 -0.22; Ga 42: 0.98 3.32 1.32; In 21: 1.85 -3.73 1.02; Zn 71: -1.07 2.49 2.91", "nuclei": [{"nucleus": "²H of atom 167", "is": "an H on metal", "neighbours_(and_how_many_O_each_metal_has)": "Ga at 1.63 Å (3 O), Zn at 1.79 Å (4 O); nearest O at 2.59 and 2.59 Å", "C_Q_MHz": {"r²SCAN": 0.078, "LAK": 0.081, "HSE06": 0.081}, "η": {"r²SCAN": 0.14, "LAK": 0.14, "HSE06": 0.15}}, {"nucleus": "¹⁷O of atom 112", "is": "the most changed O within 4 Å", "neighbours_(and_how_many_O_each_metal_has)": "Ga at 1.82 Å (4 O), Zn at 1.96 Å (4 O), In at 2.05 Å (5 O)", "from_the_defect_Å": 3.49, "in_the_perfect_film": "Ga at 1.90 Å (4 O), Ga at 1.94 Å (5 O), Zn at 1.99 Å (4 O), In at 2.24 Å (6 O)", "moved_from_there_Å": 0.43, "in_the_perfect_film_in_r²SCAN": {"C_Q_MHz": 2.32, "η": 0.4}, "C_Q_MHz": {"r²SCAN": 3.67, "LAK": 3.54, "HSE06": 3.8}, "η": {"r²SCAN": 0.9, "LAK": 0.87, "HSE06": 0.93}}, {"nucleus": "⁷¹Ga of atom 46", "is": "the nearest metal to an H on metal", "neighbours": "O at 1.83, 1.85 and 1.87 Å; H at 1.63 Å; nearest metal Ga at 3.10 Å", "from_the_defect_Å": 1.63, "in_the_perfect_film": "O at 1.80, 1.83, 1.84 and 1.88 Å; nearest metal Ga at 3.00 Å", "moved_from_there_Å": 0.17, "in_the_perfect_film_in_r²SCAN": {"C_Q_MHz": -10.4, "η": 0.54}, "C_Q_MHz": {"r²SCAN": -10.3, "LAK": -10.4, "HSE06": -10.5}, "η": {"r²SCAN": 0.62, "LAK": 0.65, "HSE06": 0.65}}], "other_atoms_within_4_Å": {"columns": "the atom (and its neighbours), its distance from the defect in Å, C_Q in MHz in the perfect film in r²SCAN, the same here in r²SCAN, LAK and HSE06, and η here in r²SCAN", "rows": ["Zn 70 (4 O and 1 H, was 4 O) 1.79 -19.0 -10.9 -11.0 -11.2 0.57", "O 159 (InGaZn2, was InGaZn) 2.24 -5.04 -2.34 -2.22 -2.49 0.54", "Zn 53 (4 O) 2.44 43.0 27.4 27.8 27.8 0.41", "O 143 (InZn3) 2.46 -3.32 -3.33 -3.25 -3.44 0.60", "O 132 (Ga2Zn) 2.59 4.74 4.80 4.40 5.02 0.28", "O 97 (Ga2Zn) 2.86 5.34 5.50 5.10 5.72 0.73", "O 129 (Ga2Zn) 2.89 5.53 5.35 4.92 5.57 0.76", "O 107 (InGaZn2) 2.91 2.95 2.78 2.48 2.95 0.39", "Zn 56 (4 O) 3.06 14.7 18.0 18.2 18.1 0.68", "O 88 (InZn3) 3.17 3.13 2.96 2.72 3.14 0.80", "Zn 48 (4 O) 3.34 -21.8 -29.0 -29.4 -30.2 0.88", "O 90 (InGaZn) 3.44 5.53 5.69 5.29 5.87 0.22", "Zn 49 (4 O) 3.45 21.2 32.2 32.8 32.7 0.15", "Ga 33 (4 O) 3.45 -22.5 19.2 19.3 20.0 0.71", "O 89 (GaZn3, was GaZn2) 3.55 4.23 4.23 3.98 4.40 0.46", "O 155 (In2Zn2) 3.62 3.24 1.17 0.92 1.33 0.47", "Zn 52 (4 O) 3.64 27.7 24.2 24.5 24.2 0.76", "O 75 (InGaZn2) 3.71 -2.63 -2.56 -2.39 -2.67 0.80", "Ga 42 (4 O) 3.71 19.6 24.7 24.7 25.6 0.26", "In 21 (5 O) 3.94 -152 115 112 121 0.89", "Zn 71 (4 O, was 5 O) 3.98 -18.8 21.9 22.5 22.6 0.97"]}, "run_times": ["r²SCAN ground state, with core levels and field gradients, in VASP, 2 runs (168 atoms): 472 to 1,008 s each on 16 vCPUs (AMD EPYC, Intel Xeon).", "LAK ground state, with core levels and field gradients, in VASP (168 atoms): 662 s on 16 vCPUs (Intel Xeon).", "HSE06 ground state, with core levels and field gradients, in VASP (168 atoms): 4,269 s on 16 vCPUs (AMD EPYC)."]}